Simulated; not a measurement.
{"formula": "Fe2(HPO3)3", "space_group": "P6_3/m", "property": "band gap and magnetic moments under pressure", "method": {"name": "r²SCAN+U (U = 2.5 eV on Fe), from cells of slightly less and more volume with the shape and atoms relaxed, at 0 K", "program": "dft", "known_error": "In our tests of r²SCAN on nine mostly stiff crystals without moments, the gap's dE/d ln V was on average 1.0 eV from the measured one and its dE/dP 7 meV per GPa, though a soft crystal's error per GPa can be many times that, and those tests say nothing of a magnet's slopes."}, "notes": ["The remaining notes are on the crystal's structure and ground state.", "In our tests on oxides, the gap in r²SCAN with a U missed measured ones by 0.5 eV on average, and was about as often too wide as too narrow.", "r²SCAN+U can choose the wrong magnetic order, or give one to a crystal that really has none."], "caution": "Some of these results are doubtful; see the notes after them.", "values": {"gap_slope_with_pressure_meV_per_GPa": -2.6, "gap_slope_with_log_volume_eV": 0.06, "least_direct_gap_slope_with_log_volume_eV": -0.02, "log_moment_slope_with_log_volume": 0.01, "hydrostatic_bulk_modulus_GPa": 22.4}, "structure": {"cell": {"a": 8.055, "c": 7.4}, "sites": [["Fe", "4f", "1/3", "2/3", 0.0483], ["H", "6h", 0.0244, 0.1824, 0.25], ["P", "6h", 0.3554, 0.0465, 0.25], ["O", "6h", 0.1282, 0.5139, 0.25], ["O", "12i", 0.1632, 0.7308, 0.5779]], "relaxed_in": "r²SCAN+U (U = 2.5 eV on Fe)", "starting_structure": "a measured one from the Crystallography Open Database"}, "ground_state": {"method": "r²SCAN+U", "program": "dft", "energy_above_hull_meV_per_atom": 65, "band_gap_eV": 3.07, "magnetic_order": "antiferromagnetic"}, "notes_on_the_results": {"notes": ["With 2% less and more volume (steps of 0.02 in ln V), and the shape and atoms relaxed, in the same magnetic order, the pressure changes by +0.47 and −0.42 GPa, which is a bulk modulus of 22.4 GPa. Each 1% of volume changes a by 0.46% and c by 0.08%.", "The r²SCAN+U gap changes by 0 meV when squeezed and by +2 meV when stretched, so dE/d ln V is 0.06 eV and dE/dP is −2.6 meV per GPa. The two sides differ, so that slope is rough.", "The least direct gap changes by 0 meV when squeezed and by 0 meV when stretched, so its dE/d ln V is −0.02 eV and its dE/dP is 0.7 meV per GPa.", "The integral of the spin density's size, which is 0.57 μB per atom, changes by −0.02% when squeezed and by +0.02% when stretched, so d ln m/d ln V is 0.01.", "A slope of under 1 eV in the volume is within the method's error, so even its sign is unsure."]}, "run_times": {"this_property": ["r²SCAN+U relaxation in a fixed cell, 5 runs (34 atoms, 5×5×5 k-mesh, spin-polarised): from 30 s (2 steps) to 57 s (6 steps) on 16 vCPUs (AMD EPYC), summing to 3.9 min.", "r²SCAN+U single point with band energies, 3 runs (34 atoms, 5×5×5 k-mesh, bands at 17 k-points, spin-polarised): 21 to 27 s each on 16 vCPUs (AMD EPYC), summing to 70 s.", "Together these used 80 vCPU-minutes."]}}